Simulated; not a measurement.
{"formula": "Cs3CuTeS9", "space_group": "Cmce", "property": "relaxed structure and formation energy", "method": {"name": "r²SCAN+rVV10", "program": "dft"}, "notes": ["The values with spin–orbit coupling rest on a further run, with no atom moved. All the others leave it out.", "The hull is built from a list of measured and predicted phases of these elements, in the same method. Most of those were relaxed by a learned potential and then loosely by DFT, which in a few left the potential's cell as it was.", "In our tests the cohesive energies of 22 transition metals missed by 0.4 eV per atom on average, and a compound carries its elements' errors in proportion.", "A label such as Cs1 counts that element's sites, in the structure's order.", "The formation energy is relative to bcc Cs, fcc Cu, trigonal Te and orthorhombic S₈.", "Our list of phases has no other structure of this formula, so none was compared.", "r²SCAN+rVV10 puts Cu's and Ag's filled d levels too high, so such a compound's gap is typically 0.6 to 1.1 eV too narrow, and can close."], "values": {"formation_energy_eV_per_atom": -0.642, "energy_above_hull_meV_per_atom": 0, "cohesive_energy_eV_per_atom": 3.26, "band_gap_eV": 1.5, "gap_is_direct": true, "least_direct_gap_eV": 1.5, "density_g_per_cm3": 3.57, "volume_Å3_per_atom": 29.19, "magnetic_order": "none", "formation_energy_with_spin_orbit_eV_per_atom": -0.64, "band_gap_with_spin_orbit_eV": 1.48, "least_direct_gap_with_spin_orbit_eV": 1.48, "dimensions_of_bonding": 3, "is_polar": false, "nearest_neighbours_Å": {"S–S": 2.06, "Cu–S": 2.27, "Te–S": 2.34, "Cs–S": 3.46}, "neighbours": {"Cs1": "7 S (2 at 3.46, 4 at 3.51 and 1 at 3.64 Å) and 1 Te at 3.93 Å [2 more Te at 4.16 Å]", "Cs2": "12 S at 3.53 to 4.33 Å and 1 Cu at 3.84 Å [2 more S at 4.64 to 4.70 Å]", "Cu": "4 S (2 at 2.27 and 2 at 2.38 Å) and 1 Cu at 2.89 Å [CuS₄ tetrahedron, angles 104 to 116°]", "Te": "3 S (2 at 2.34 and 1 at 2.44 Å) and 1 Cs at 3.93 Å", "S1": "2 Cu at 2.38 Å, 1 Te at 2.44 Å and 3 Cs (2 at 3.59 and 1 at 3.64 Å)", "S2": "1 Te at 2.34 Å and 4 Cs (2 at 3.51, 1 at 3.53 and 1 at 3.61 Å)", "S3": "1 S at 2.06 Å, 1 Cu at 2.27 Å (S–S–Cu 113°) and 3 Cs (1 at 3.46, 1 at 3.55 and 1 at 3.76 Å)", "S4": "2 S at 2.06 and 2.07 Å (109° apart) and 3 Cs (1 at 3.59, 1 at 3.62 and 1 at 3.70 Å)", "S5": "2 S at 2.07 and 2.09 Å (106° apart) and 3 Cs (1 at 3.99, 1 at 4.13 and 1 at 4.33 Å)"}, "lowest_mixture_of_other_formulas": [{"formula": "CsS3", "space_group": "P-1", "share_of_atoms": 0.381, "formation_energy_eV_per_atom": -0.687, "structure_is_from": "the Materials Project"}, {"formula": "Cs2TeS3", "space_group": "P2_1/c", "share_of_atoms": 0.286, "formation_energy_eV_per_atom": -0.92, "structure_is_from": "the Materials Project"}, {"formula": "CuS2", "space_group": "Pnnm", "share_of_atoms": 0.214, "formation_energy_eV_per_atom": -0.214, "structure_is_from": "the Materials Project"}, {"formula": "CsTeS3", "space_group": "P2_1/c", "share_of_atoms": 0.119, "formation_energy_eV_per_atom": -0.564, "structure_is_by_analogy": true}], "energy_above_that_mixture_meV_per_atom": -5}, "measured": ["Measured at an unlisted temperature: a = 21.072 Å, b = 13.173 Å and c = 11.948 Å (McCarthy et al., Inorganic Chemistry 32, 2944, 1993; COD 4344248). The relaxed volume is 1.4% smaller. In the measured cell, the relaxed fractional coordinates put every atom within 0.05 Å of its measured place.", "Measured: volume 29.61 Å³/atom (diffraction)."], "structure": {"cell": {"a": 20.984, "b": 13.082, "c": 11.907}, "sites": [["Cs", "8f", 0, 0.0412, 0.1684], ["Cs", "16g", 0.1545, 0.2027, 0.6779], ["Cu", "8d", 0.4311, 0, 0], ["Te", "8f", 0, 0.2342, 0.4209], ["S", "8f", 0, 0.1221, 0.5842], ["S", "16g", 0.0872, 0.159, 0.9532], ["S", "16g", 0.1261, 0.063, 0.3538], ["S", "16g", 0.2093, 0.133, 0.4027], ["S", "16g", 0.2197, 0.0243, 0.0837]], "relaxed_in": "r²SCAN+rVV10", "before_relaxation": {"source": "a measured one from the Crystallography Open Database", "space_group": "Cmce", "cell": {"a": 21.072, "b": 13.173, "c": 11.948}, "sites": [["Cs", "8f", 0, 0.0407, 0.1689], ["Cs", "16g", 0.1541, 0.2035, 0.6784], ["Cu", "8d", 0.4296, 0, 0], ["Te", "8f", 0, 0.2331, 0.4222], ["S", "8f", 0, 0.1255, 0.5837], ["S", "16g", 0.0863, 0.1603, 0.9529], ["S", "16g", 0.1275, 0.0623, 0.3517], ["S", "16g", 0.2095, 0.132, 0.4038], ["S", "16g", 0.2208, 0.0232, 0.0833]]}}, "notes_on_the_results": {"notes": ["DFT reaches this structure both by itself and after a learned potential has taken the relaxation's first steps. No distortion of lower symmetry was looked for, except any that an order of spins or orbitals brings, so the crystal may be unstable against one.", "Through its 4 S, Cu shares an edge with 1 Cu, and corners with 2 Te. Through its 3 S, Te shares corners with 2 Cu. That count leaves out Cs.", "The relaxed crystal is itself among the listed phases, one from the Materials Project, and the Materials Project or the COD lists a sample in its space group.", "No moments survive from a start with parallel spins.", "The band gap is direct, at Γ. The valence bands are as high at the zone-boundary point k = (1, 0, 0), to within 0.01 eV. Here k is in the reciprocal axes of the conventional cell."], "on_the_method": {"known_error": "On compounds with a large volume per atom in our tests, it missed measured formation enthalpies by 0.06 eV per atom and volumes by 1.7% on average. Its competing phases and elements may have used any of our builds. Put on one zero, their energies agreed within 0.13 meV per atom in nine of ten, but about one magnetic run in fifty ended in another state."}}, "run_times": {"relaxation_and_ground_state": ["The learned potential PET-MAD, first guess at the structure, which DFT may not use (56 atoms): 12 s on 4 vCPUs (AMD EPYC).", "r²SCAN+rVV10 single point, 4 runs (56 atoms): from 16 s (6 k-points) to 28 s (36 k-points) on 16 vCPUs (AMD EPYC), summing to 91 s.", "r²SCAN+rVV10 relaxation, 2 runs (56 atoms, 7 steps): 26 s (6 k-points) and 34 s (8 k-points) on 16 vCPUs (AMD EPYC).", "r²SCAN+rVV10 single point with band energies, 2 runs (56 atoms, 8 k-points): 23 s (bands at 8 k-points) and 41 s (bands at 25 k-points) on 16 vCPUs (AMD EPYC).", "r²SCAN+rVV10+SOC single point with band energies (56 atoms, 6 k-points, bands at 9 k-points): 63 s on 16 vCPUs (AMD EPYC).", "Together these used 75 vCPU-minutes."]}}